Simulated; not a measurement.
{"formula": "Zr2TiNi4Sb4", "space_group": "I-42m", "property": "infrared spectrum", "method": {"name": "r²SCAN, from the harmonic vibrations at Γ and the Born charges", "program": "dft", "known_error": "In our tests of r²SCAN on 200 measured infrared and Raman lines of 41 crystals, half of the frequencies were within 1.6% and nine in ten within 7%, soft ones worst, but no intensity was compared with a measurement."}, "notes": ["By symmetry, the optical modes are 3A1 + 2B1, seen in Raman spectra alone; 5B2 + 9E, seen in both Raman and infrared spectra; and 2A2, seen in neither.", "Only a few kinds of bond are examined in naming a mode's motion, so it may also stretch others.", "The lines are at their harmonic, transverse frequencies. Stability away from Γ wasn't calculated. Intensities are areas, averaged over directions and for a mole of the formula as it's written. A relative one has the largest as 100, and is null where symmetry forbids the line. Brackets give the direction of the field that is absorbed. Only the main shares of the kinetic energy are given.", "The values leave out spin–orbit coupling."], "caution": "The crystal's structure or ground state is in some doubt; see the notes after the results.", "values": {"infrared_active_lines": 14, "strongest_line_cm-1": 244, "its_intensity_km_per_mol": 1119, "total_intensity_km_per_mol": 3066, "highest_polar_longitudinal_frequency_cm-1": 271, "lines": [{"frequency_cm-1": 104, "symmetry": "E (⊥ c)", "relative_intensity": 0, "raman_active": true, "kinetic_energy": "Sb 79%"}, {"frequency_cm-1": 110, "symmetry": "A1", "relative_intensity": null, "raman_active": true, "kinetic_energy": "Sb 91%"}, {"frequency_cm-1": 112, "symmetry": "B2 (∥ c)", "relative_intensity": 0, "raman_active": true, "kinetic_energy": "Sb 74%, Zr 20%"}, {"frequency_cm-1": 119, "symmetry": "E (⊥ c)", "relative_intensity": 0, "raman_active": true, "kinetic_energy": "Sb 70%, Zr 26%"}, {"frequency_cm-1": 128, "symmetry": "E (⊥ c)", "relative_intensity": 0, "raman_active": true, "kinetic_energy": "Sb 76%"}, {"frequency_cm-1": 164, "symmetry": "A2", "relative_intensity": null, "raman_active": false, "kinetic_energy": "Sb 77%, Ni 23%"}, {"frequency_cm-1": 172, "symmetry": "E (⊥ c)", "relative_intensity": 0, "raman_active": true, "kinetic_energy": "Ni 70%"}, {"frequency_cm-1": 185, "symmetry": "E (⊥ c)", "relative_intensity": 0, "raman_active": true, "kinetic_energy": "Ni 66%, Zr 24%", "motion": "stretches Ni–Sb"}, {"frequency_cm-1": 187, "symmetry": "B1", "relative_intensity": null, "raman_active": true, "kinetic_energy": "Zr 58%, Ni 42%"}, {"frequency_cm-1": 189, "symmetry": "B2 (∥ c)", "relative_intensity": 17, "raman_active": true, "kinetic_energy": "Ni 70%, Ti 19%", "motion": "stretches Ni–Sb"}, {"frequency_cm-1": 210, "symmetry": "B2 (∥ c)", "relative_intensity": 0, "raman_active": true, "kinetic_energy": "Ni 47%, Sb 25%, Ti 24%", "motion": "stretches Ni–Sb"}, {"frequency_cm-1": 211, "symmetry": "A1", "relative_intensity": null, "raman_active": true, "kinetic_energy": "Ni 94%", "motion": "stretches Ni–Sb"}, {"frequency_cm-1": 214, "symmetry": "E (⊥ c)", "relative_intensity": 31, "raman_active": true, "kinetic_energy": "Sb 48%, Ni 41%", "motion": "stretches Ni–Sb"}, {"frequency_cm-1": 222, "symmetry": "A1", "relative_intensity": null, "raman_active": true, "kinetic_energy": "Ni 98%", "motion": "stretches Ni–Sb"}, {"frequency_cm-1": 223, "symmetry": "B1", "relative_intensity": null, "raman_active": true, "kinetic_energy": "Ni 58%, Zr 42%"}, {"frequency_cm-1": 237, "symmetry": "A2", "relative_intensity": null, "raman_active": false, "kinetic_energy": "Ni 77%, Sb 23%", "motion": "stretches Ni–Sb"}, {"frequency_cm-1": 240, "symmetry": "B2 (∥ c)", "relative_intensity": 66, "raman_active": true, "kinetic_energy": "Ni 50%, Ti 42%"}, {"frequency_cm-1": 244, "symmetry": "E (⊥ c)", "relative_intensity": 100, "raman_active": true, "kinetic_energy": "Ni 41%, Zr 36%"}, {"frequency_cm-1": 244, "symmetry": "B2 (∥ c)", "relative_intensity": 6, "raman_active": true, "kinetic_energy": "Zr 51%, Sb 35%"}, {"frequency_cm-1": 248, "symmetry": "E (⊥ c)", "relative_intensity": 0, "raman_active": true, "kinetic_energy": "Ti 27%, Zr 26%, Sb 25%"}, {"frequency_cm-1": 256, "symmetry": "E (⊥ c)", "relative_intensity": 51, "raman_active": true, "kinetic_energy": "Ti 34%, Zr 26%, Sb 20%"}]}, "structure": {"cell": {"a": 6.006, "c": 11.909}, "sites": [["Zr", "4d", 0, 0.5, 0.25], ["Ti", "2a", 0, 0, 0], ["Ni", "8i", 0.234, 0.234, 0.1254], ["Sb", "4c", 0, 0.5, 0], ["Sb", "4e", 0, 0, 0.2633]], "relaxed_in": "r²SCAN", "starting_structure": "a calculated one from the Open Quantum Materials Database"}, "ground_state": {"method": "r²SCAN", "program": "dft", "energy_above_hull_meV_per_atom": 13, "magnetic_order": "none"}, "notes_on_the_results": {"notes": ["The Born charges, as means over directions and each element's atoms, are 2.51 for Zr, 2.74 for Ti, −3.15 for Ni and 1.21 for Sb. A line's dipole needn't follow from the mean Born charges, since their principal values run from 0.96 to 1.48 for Sb.", "The remaining notes are on the crystal's structure and ground state.", "Without spin–orbit coupling, a narrow gap in r²SCAN of a compound of Sb, Te, Hg or Tl can be too wide as well as too narrow."]}, "run_times": {"this_property": ["r²SCAN DFPT Γ-point phonons, permittivity and Born charges with their ground state (11 atoms, 5×5×5 k-mesh, further k-points of its own for the field's response): 69 s on 16 vCPUs (AMD EPYC)."]}}